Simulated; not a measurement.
{"formula": "Ba2AuGa7", "space_group": "P-4m2", "property": "orbital make-up of the electronic states", "method": {"name": "r²SCAN, with Löwdin's projections of the states", "program": "our DFT code", "known_error": "In our tests on 61 crystals, our DFT code and VASP agreed within 0.05 eV on a centre and 1 point on a share nine times in ten, but another choice of orbitals often changes a share by 10 to 60% of itself, and typically moves a centre by 0.1 eV, or by 0.3 for an early metal's d and 0.7 for a metal's p."}, "notes": ["Our DFT code projects the states on free atoms' orbitals, made orthogonal by Löwdin's method, and our own script averages over energy, so counts and shares are approximate.", "A shell's centre is the mean energy of the middle 80% of its filled states, over all its element's atoms, and its marks are the means around their 10% and 90% points. Its count includes its share of the bonds, so a formally empty shell has one too.", "Energies are from the Fermi level, and states are counted down to −12 eV, or −17 for Ba 5p, Ga 4s and Ga 4p. A shell may have gaps between its marks, so its centre is a mean and needn't be a level. Weight in a distant band can pull a mark far out, and the centre too.", "Densities of states are of both spins, and are converged to about 5%, except beside narrow peaks and in dips. Those at the Fermi level are averaged over about 0.1 eV, so beside a steep edge they take in its tail.", "The rest of the states lies in shells that aren't named, such as most elements' outer s, or in no orbital, as between the atoms. Most metals' empty p shells aren't projected on, so their neighbours' counts and shares take in part of that weight.", "The empty d shell of Ba is projected on for the shares, and not for the counts.", "The d shell of Ba is wide enough to take in part of the neighbours' states, so its weight at the Fermi level can be too high.", "These states are calculated without spin–orbit coupling, which would split Au 5d and Ba 5p."], "values": {"filled_shells": {"Ba 5p": {"electrons_per_atom": 5.9, "centre_eV": -13.53, "lower_mark_eV": -13.7, "upper_mark_eV": -12.2}, "Au 5d": {"electrons_per_atom": 9.6, "centre_eV": -4.75, "lower_mark_eV": -5.8, "upper_mark_eV": -3.4}, "Ga 4s": {"electrons_per_atom": 1.2, "centre_eV": -6.3, "lower_mark_eV": -9.2, "upper_mark_eV": -2.2}, "Ga 4p": {"electrons_per_atom": 2.3, "centre_eV": -3.12, "lower_mark_eV": -8.6, "upper_mark_eV": -0.6}}, "states_at_the_fermi_level_per_eV_per_atom": 0.35, "mean_states_per_eV_per_atom_in_ranges_from_the_fermi_level": {"−1.5 to 0 eV": 0.42, "−0.3 to 0 eV": 0.33, "0 to 0.3 eV": 0.35, "0 to 1.5 eV": 0.29}, "shares_at_the_fermi_level_percent": {"Ga 4p": 60, "Ba 5d": 21, "Ga 4s": 9, "Au 5d": 3, "the rest": 6}, "states_at_the_fermi_level_per_eV_per_atom_of_its_element": {"Ba 5d": 0.38, "Au 5d": 0.12, "Ga 4s": 0.047, "Ga 4p": 0.3}}, "structure": {"cell": {"a": 4.554, "c": 10.842}, "sites": [["Ba", "2g", 0, 0.5, 0.2508], ["Au", "1a", 0, 0, 0], ["Ga", "1b", 0.5, 0.5, 0], ["Ga", "1c", 0.5, 0.5, 0.5], ["Ga", "1d", 0, 0, 0.5], ["Ga", "2g", 0, 0.5, 0.6291], ["Ga", "2g", 0, 0.5, 0.874]], "relaxed_in": "r²SCAN", "starting_structure": "a calculated one from the Alexandria database"}, "ground_state": {"method": "r²SCAN", "program": "our DFT code", "energy_above_hull_meV_per_atom": 23, "magnetic_order": "none"}, "notes_on_the_results": {"notes": ["Within 1.5 eV of the Fermi level the density of states, per eV and atom and averaged over about 0.1 eV, is highest (0.57) at the upper end of that range. Within 1.5 eV of the Fermi level it is lowest (0.12) at +0.65 eV.", "The remaining notes are on the crystal's structure and ground state.", "Another structure of this formula, one built by analogy with a form of Ca₂AuGa₇, in space group P4mm, lies 16 meV per atom below the crystal."]}, "run_times": {"this_property": ["Our DFT code, r²SCAN single point with density of states, 2 runs (10 atoms, 256 k-points, 1,350-point k-mesh for the density of states): 32 to 42 s each on 16 vCPUs.", "Of these, the runs added for the analysis of the shells (methods run: r²SCAN) used 11 vCPU-minutes.", "Of these, the runs added for the analysis of the Fermi level (methods run: r²SCAN) used 8.5 vCPU-minutes.", "A calculation may also rest on runs that weren't added for it."]}}